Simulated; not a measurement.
{"formula": "C5H5N3OS", "space_group": "P2_1/c", "property": "effective masses", "method": {"name": "r²SCAN+rVV10 without spin–orbit coupling or phonons, as the bare bands' conductivity masses, averaged over each edge's carriers at 300 K", "program": "The DFT code and BoltzTraP2 26.3.1"}, "notes": ["A carrier's mass is the harmonic mean over directions.", "The distance to the next band is the least at one k-point, among the states within 0.1 eV of the edge.", "Coordinates of k are in the reciprocal axes of the conventional cell.", "The remaining notes are on the crystal's structure and ground state.", "In a crystal of molecules, the gap in r²SCAN+rVV10 was typically 35 to 45% narrower than by G₀W₀ in our tests."], "caution": "Some of these results are doubtful; see the notes after them.", "structure": {"cell": {"a": 4.277, "b": 13.37, "c": 11.425, "beta": 94.83}, "sites": [["C", "4e", 0.0415, 0.2108, 0.2968], ["C", "4e", 0.1453, 0.6955, 0.1109], ["C", "4e", 0.2602, 0.7325, 0.5358], ["C", "4e", 0.2678, 0.603, 0.0742], ["C", "4e", 0.3391, 0.5614, 0.6659], ["H", "4e", 0.2089, 0.5944, 0.7342], ["H", "4e", 0.3016, 0.0192, 0.1642], ["H", "4e", 0.3452, 0.0377, 0.5813], ["H", "4e", 0.4112, 0.0768, 0.8191], ["H", "4e", 0.4418, 0.2464, 0.6018], ["O", "4e", 0.2181, 0.5153, 0.1206], ["N", "4e", 0.1951, 0.2233, 0.2193], ["N", "4e", 0.4339, 0.7176, 0.9637], ["N", "4e", 0.4409, 0.6175, 0.9841], ["S", "4e", 0.194, 0.6049, 0.521]], "relaxed_in": "r²SCAN+rVV10", "starting_structure": "a measured one from the Crystallography Open Database"}, "values": {"electron_mass_mₑ": 1.6, "electron_masses_by_direction_mₑ": {"at 12° from [10−1]": 0.88, "at 32° from the normal to the bc plane": 2.0, "along b": 5.3}, "electron_density_of_states_mass_mₑ": 2.1, "effective_density_of_conduction_states_at_300_K_per_cm3": 7.8e+19, "conduction_bottom_at": "Γ", "distance_to_the_next_conduction_band_eV": 0.0, "hole_mass_mₑ": 8.8, "hole_masses_by_direction_mₑ": {"along b": 4.7, "at 9° from c": 11, "at 9° from the normal to the bc plane": 28}, "hole_density_of_states_mass_mₑ": 11, "effective_density_of_valence_states_at_300_K_per_cm3": 8.7e+20, "valence_top_at": "near k = (0.12, 0, 0.1)", "distance_to_the_next_valence_band_eV": 0.0}, "ground_state": {"method": "r²SCAN+rVV10", "program": "dft", "energy_above_hull_meV_per_atom": 269, "magnetic_order": "none"}, "notes_on_the_results": {"notes": ["The valence band comes within 0.02 eV of its top at Γ too.", "A check of the slopes at some points suggests that the interpolation makes the holes about 13% too heavy.", "The remaining notes are on the crystal's structure and ground state.", "Its volume ends 7% smaller than in the measured structure from which it began. The calculation leaves out thermal and zero-point expansion."], "on_the_method": {"known_error": "We have no test on crystals of molecules or on bands as narrow as its holes', whose masses depend strongly on the functional, and whose real carriers often hop as small polarons."}}, "run_times": {"this_property": ["r²SCAN+rVV10 single point with band energies, 7 runs (60 atoms, 20 k-points): from 6 s (bands at 5 k-points) to 2.6 min (bands at 320 k-points) on 16 vCPUs, summing to 5.8 min.", "BoltzTraP2, band interpolation and Boltzmann transport (60 atoms, 12 bands, 469 irreducible k-points): 13 s on 4 vCPUs (AMD EPYC).", "Together these used 93 vCPU-minutes."]}}